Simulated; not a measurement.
{"formula": "La3Si3Cl2", "space_group": "C2/m", "property": "Seebeck coefficient against doping and temperature", "of": {"carriers": "holes"}, "method": {"name": "Boltzmann equation at a constant relaxation time, on r²SCAN's bands with spin–orbit coupling and without rVV10", "program": "The DFT code and BoltzTraP2 26.3.1", "known_error": "In our tests on six undoped semimetals at 300 K, it had the wrong sign in four, and missed the measured coefficients by 9 to 177 μV/K. In later tests with the DFT code on ScAs and WSi₂, whose bands overlap by over 1 eV, it had the right signs, and missed their small coefficients by up to 7 μV/K. Our only test on a doped crystal whose bands overlap by over 0.1 eV in r²SCAN was Cu₃SbSe₄, which is really a semiconductor, and there it missed measured coefficients by up to 340 μV/K. Our checks add no k-points between the lines that a note describes, so a value can occasionally be off by several times what they show, above all where many bands cross near an edge, as in a supercell."}, "notes": ["Each mass is that of one parabolic band with as many holes and the same conductivity or Seebeck coefficient. Those are of the holes alone, and count the undoped crystal's own among them. The Seebeck mass is null where no such band was found.", "While one sign of carrier conducts, the coefficient depends on how the relaxation time changes with energy, and not on its length. The second set of values has scattering in proportion to the density of states, which in doped crystals missed measurements by more, nearly always falling short, and sometimes had the wrong sign. Among undoped semimetals it had the measured sign in CoSi, NbP, NbAs, TaAs and ScAs, but on r²SCAN's bands not in Fe₂VAl.", "Doping only moves the Fermi level in the static crystal's bands, which is crude at 10²¹ per cm³. Phonon drag and polarons are left out, and whether the crystal can be so doped or so heated isn't calculated."], "caution": "Some of these results are doubtful; see the notes after them.", "values": {"net_doping_per_cm3": [1e+18, 1e+19, 1e+20, 1e+21], "seebeck_coefficient_microvolt_per_K": {"300 K": [-5, -5, -5, -12], "600 K": [-15, -15, -15, -22], "900 K": [-26, -26, -27, -33]}, "seebeck_coefficient_with_scattering_by_density_of_states_microvolt_per_K": {"300 K": [-22, -22, -23, -15], "600 K": [-29, -29, -29, -22], "900 K": [-25, -25, -25, -21]}, "seebeck_coefficient_by_axis_microvolt_per_K": {"best conducting": {"300 K": [-13, -13, -14, -19], "600 K": [-24, -24, -25, -33], "900 K": [-32, -32, -33, -43]}, "second": {"300 K": [28, 28, 29, 12], "600 K": [19, 19, 20, 12], "900 K": [-8, -8, -6, -1]}, "third": {"300 K": [null, null, null, null], "600 K": [null, null, null, null], "900 K": [null, null, null, null]}}, "conductivity_over_relaxation_time_1e18_per_ohm_m_s": {"300 K": [69, 69, 69, 65], "600 K": [69, 69, 69, 63], "900 K": [69, 69, 68, 61]}, "conductivity_over_relaxation_time_by_axis_1e18_per_ohm_m_s": {"best conducting": {"300 K": [160, 160, 160, 140], "600 K": [160, 160, 160, 140], "900 K": [160, 160, 160, 140]}, "second": {"300 K": [36, 36, 37, 49], "600 K": [38, 38, 38, 44], "900 K": [40, 40, 40, 42]}, "third": {"300 K": [null, null, null, null], "600 K": [null, null, null, null], "900 K": [null, null, null, null]}}, "undoped_seebeck_coefficient_microvolt_per_K": {"300 K": -5, "600 K": -15, "900 K": -26}, "undoped_seebeck_coefficient_with_scattering_by_density_of_states_microvolt_per_K": {"300 K": -22, "600 K": -29, "900 K": -25}, "undoped_seebeck_coefficient_by_axis_microvolt_per_K": {"best conducting": {"300 K": -13, "600 K": -24, "900 K": -32}, "second": {"300 K": 28, "600 K": 19, "900 K": -8}, "third": {"300 K": null, "600 K": null, "900 K": null}}, "undoped_conductivity_over_relaxation_time_1e18_per_ohm_m_s": {"300 K": 69, "600 K": 69, "900 K": 69}, "undoped_conductivity_over_relaxation_time_by_axis_1e18_per_ohm_m_s": {"best conducting": {"300 K": 160, "600 K": 160, "900 K": 160}, "second": {"300 K": 36, "600 K": 38, "900 K": 40}, "third": {"300 K": null, "600 K": null, "900 K": null}}, "undoped_carriers_of_each_sign_per_cm3": {"300 K": 2.7e+21, "600 K": 2.7e+21, "900 K": 2.7e+21}, "fermi_level_below_the_valence_band_top_eV": {"300 K": [0.81, 0.81, 0.81, 0.88], "600 K": [0.8, 0.8, 0.81, 0.88], "900 K": [0.8, 0.8, 0.81, 0.88]}, "conductivity_mass_in_electron_masses": {"300 K": [3.7, 3.7, 3.7, 4.0], "600 K": [3.7, 3.7, 3.7, 3.9], "900 K": [3.6, 3.6, 3.6, 3.9]}, "seebeck_mass_in_electron_masses": {"300 K": [null, null, null, null], "600 K": [null, null, null, 0.18], "900 K": [0.13, 0.13, 0.13, 0.19]}, "overlap_of_these_bands_eV": 1.2}, "structure": {"cell": {"a": 18.078, "b": 4.248, "c": 10.621, "beta": 97.96}, "sites": [["La", "4i", 0.0359, 0, 0.3305], ["La", "4i", 0.1167, 0, 0.9908], ["La", "4i", 0.1806, 0, 0.6483], ["Si", "4i", 0.4116, 0, 0.2229], ["Si", "4i", 0.4356, 0, 0.4491], ["Si", "4i", 0.4814, 0, 0.8886], ["Cl", "4i", 0.2032, 0, 0.3724], ["Cl", "4i", 0.2735, 0, 0.892]], "relaxed_in": "r²SCAN+rVV10", "starting_structure": "a calculated one from the Materials Project"}, "ground_state": {"method": "r²SCAN+rVV10", "program": "dft", "energy_above_hull_meV_per_atom": 0, "magnetic_order": "none"}, "notes_on_the_results": {"notes": ["The undoped crystal's own electrons and holes change the coefficient by 10 μV/K or more up to 10²¹ per cm³ at 300 K, up to 10²¹ at 600 K and up to 10²¹ at 900 K, and the second set's often at heavier doping and lower temperature too. Those values, of which some even have their sign reversed, hang on the overlap, and on giving electrons and holes the same relaxation time. r²SCAN can close a real gap. HSE06 gives these bands no gap.", "The bands have an overlap of 1.20 eV, against an overlap of 1.16 eV without spin–orbit coupling. A narrow gap or an overlap can change much with the method, and these results with it. r²SCAN puts empty f bands too low and filled ones too high, so these results would be unreliable if the narrow f bands of La lay near a band edge, which this calculation doesn't tell.", "Within 0.3 eV of their top, the valence bands have maxima at the zone-boundary point k = (0.5, 0.5, −0.5) (2 valleys). Here k is in the reciprocal axes of the conventional cell. Valleys with a barrier of under 15 meV between them count as one. Where two bands cross, the interpolation can make the crossing look like a valley.", "The sums count the calculated bands' states within 1.2 eV of the band edges, with BoltzTraP2's limit on the Fermi function's argument (fd._FD_XMAX) set to 60. For the second set, our script finds the mean squared velocity at each energy in bins of 0.005 meV, on up to eight randomly shifted k-meshes.", "BoltzTraP2 interpolated the bands from 4,448 k-points that symmetry leaves distinct, and misses further points in and around the overlap by about 1 meV. The crystal's lattice planes lie up to 10.5 Å apart, so each k-point near a band edge was put on a line of 16 across the zone, at right angles to those planes. As a check, the sums were repeated with lines of half as many, and with a Fourier series that is smoother from one line to the next, and on a coarser mesh of the interpolated bands, each time with other random shifts. That changes the given tables of Seebeck coefficients and conductivities by 3% or less, with a coefficient's size taken as at least 86 μV/K and at most 500. Any that it changes by over 5%, or doesn't give, is null, as is an axis's coefficient wherever its conductivity is. So is any mass or power factor that rests on one, or itself changes by over 10%, or whose best doping isn't settled.", "If the real crystal has a gap, even HSE06 may leave it too narrow or closed, since the structure was relaxed without one, which can move the bonds that set it.", "The undoped values hang on the overlap, and the coefficient above all on the assumption that electrons and holes have the same relaxation time.", "The values without an axis are for grains of all orientations side by side. In so low a symmetry the axes are the conductivity's principal ones, which are found anew at each doping and temperature. It can conduct under 5% as well along the third as it does at best, so the coefficient there is of little use, and a few carriers of the other sign can set it.", "No doping that was calculated gives the coefficient the carriers' own sign, so they have no power factor."]}, "run_times": {"this_property": ["r²SCAN single point (16 atoms, 24 k-points): 10 s on 4 vCPUs (Intel Xeon).", "r²SCAN single point (16 atoms, 240 k-points): 11 s on 16 vCPUs (AMD EPYC).", "r²SCAN single point with band energies (16 atoms, 120 k-points, bands at 168 k-points): 22 s on 16 vCPUs (AMD EPYC).", "r²SCAN+SOC single point with band energies, 5 runs (16 atoms, 144 k-points): from 48 s (bands at 35 k-points) to 3.0 min (bands at 133 k-points) on 16 vCPUs, summing to 9.2 min.", "r²SCAN+SOC single point with band energies, 15 runs (16 atoms, 144 k-points): from 3.7 min to 19 min (both of those: bands at 246 k-points) on 16 vCPUs (Intel Xeon), summing to 1.9 h.", "BoltzTraP2, band interpolation and Boltzmann transport, 3 runs (16 atoms, 23 bands): from 2.5 min (3,029 irreducible k-points) to 5.2 min (4,448 irreducible k-points) on 16 vCPUs, summing to 13 min.", "BoltzTraP2, band interpolation and Boltzmann transport (16 atoms, 23 bands, 4,448 irreducible k-points): 4.1 min on 4 vCPUs (AMD EPYC).", "BoltzTraP2, band interpolation and search for valleys (16 atoms, 23 bands, 768 irreducible k-points): 22 s on 4 vCPUs (AMD EPYC).", "Together these used 37 vCPU-hours."]}}